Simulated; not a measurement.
{"material": "amorphous Sc₀.₆Y₀.₄O₁.₅ on monolayer MoS₂", "family": "amorphous insulators on monolayer channels", "design": {"channel": "MoS2", "host": "Sc", "guest": "Y", "share": 0.4, "nitrogen": 0}, "what": "one periodic stack of amorphous Sc₀.₆Y₀.₄O₁.₅ and monolayer MoS₂, with two interfaces", "formula": "Mo12Sc28Y18H8O73S24", "method": "A stack is periodic, with one perfect trigonal prismatic sheet of 12 formula units between the two faces of a film of the insulator. The film was melted and quenched alone by the learned potential PET-MAD, with every mass set to 25 u, and four hydrogens on each face, which extra anions balance (two H₂O in an oxide). Restraints kept it within 21 Å, the anions apart, and each hydrogen on an anion near its face. That potential, with D3's dispersion, laid the sheet on the film and set the stack's height. Then r²SCAN+rVV10 relaxed its atoms for up to about eight steps at Γ, and r²SCAN at one other k-point lined up the sheet and the film's middle by the potentials at their atoms. The insulator's edges are medians over 6 cells of the glass alone, which PET-MAD quenched and r²SCAN relaxed. They are from PBE0 with 1/ε∞ of exact exchange, in one snapshot of PET-MAD's zero-point and 300 K vibrations. The sheet is cut from the 2H crystal, as r²SCAN+rVV10 relaxes that. Its edges are the free sheet's in HSE06, each moved as spin–orbit coupling moves r²SCAN's. The code is our DFT code, but for the crystal, the spin–orbit shifts and the glass's ε∞, which are VASP's.", "check_against_measurements": {"summary": "This method failed its check, against 20 barriers for holes by photoemission on MoS₂ and WS₂ of one or more layers. A change of insulator was 1.31 eV off (root mean square), where 0.5 was allowed and predicting no change gives 1.28. The values were 1.0 eV off, and the worst, one each of TiO₂ and ZnO, 2.5 eV. Three changes of channel on silica were 0.95 eV off, against 0.57. Six conduction edges by internal photoemission were from 0.4 eV too low to 1.4 eV too high. These figures are from before hydrogen was tethered to the anions in the melt. The channel's gap, which the barrier for electrons subtracts, is unchecked, as are the density, the permittivity and the bonds.", "properties": {}}, "caveats": ["The barriers rest on the dipoles of the film's faces, which the potential and the assumed amount of hydrogen set, and the standard errors leave that out. The potential feels no long-range field, and nothing keeps a film unpolarised. So a stack's barriers are for the film's middle, between faces whose own can differ by 2 eV. An insulator that is grown on a sheet may meet it quite differently, and its screening of the sheet's gap isn't included.", "A stack has a gap if r²SCAN gives it over 0.3 eV at its one k-point. The others are averaged in, and the mean is unsound if they are the majority.", "By our own rule, a cell is partly crystallised if its cations' strongest Bragg peak is over half a perfect crystal's. Glassy ones have 0.15 to 0.4 of it, and some lie between.", "The hybrid's gaps of these glasses can miss those of real films by about 2 eV either way. Silica's is 9.9 eV against a measured 8.9 (Afanas'ev and Stesmans, 2000).", "The quick quench leaves defects in some films, such as molecules of water, or silicon with under four anions."], "this_stack": {"electron_barrier_ev": 2.636, "hole_barrier_ev": 1.085, "r2scan_gap_at_one_k_point_ev": 1.84}, "mean_of_all_stacks": {"electron_barrier_ev": 3.191, "hole_barrier_ev": 0.532, "percent_with_a_gap": 100.0}, "partly_crystallised": false, "strongest_bragg_peak_of_the_cations": 0.305, "closest_pair_across_without_hydrogen": {"atoms": "S–O", "angstrom": 2.65}, "hydrogens_on_no_anion": 0, "oxygens_with_two_or_more_hydrogens": 0, "quench_ps": 13.8, "structure_from_learned_potential": {"lattice_angstrom": [[11.0, 0.0, 0.0], [-5.5, 9.526, 0.0], [0.0, 0.0, 24.724]], "sites_fractional": [["Mo", 0.17, 0.6708, 0.058], ["S", 0.835, 0.3346, 0.9961], ["S", 0.8372, 0.3381, 0.1211], ["Mo", 0.3378, 0.0058, 0.0588], ["S", 0.0038, 0.6713, 0.9951], ["S", 0.0035, 0.6713, 0.1209], ["Mo", 0.1689, 0.1719, 0.0567], ["S", 0.8365, 0.8369, 0.9945], ["S", 0.8349, 0.8369, 0.1208], ["Mo", 0.3379, 0.5048, 0.0571], ["S", 0.0013, 0.17, 0.9941], ["S", 0.9997, 0.1682, 0.1191], ["Mo", 0.5053, 0.8378, 0.0583], ["S", 0.1696, 0.5041, 0.9949], ["S", 0.1705, 0.5033, 0.1204], ["Mo", 0.5047, 0.3374, 0.0571], ["S", 0.1699, 0.0035, 0.9952], ["S", 0.1683, 0.0073, 0.1199], ["Mo", 0.6699, 0.6707, 0.0573], ["S", 0.3378, 0.3378, 0.994], ["S", 0.3388, 0.3382, 0.1188], ["Mo", 0.8343, 0.0023, 0.0571], ["S", 0.5041, 0.6721, 0.9946], ["S", 0.5039, 0.6699, 0.1205], ["Mo", 0.6683, 0.169, 0.0588], ["S", 0.3389, 0.8404, 0.9966], ["S", 0.3377, 0.8369, 0.1205], ["Mo", 0.8365, 0.5042, 0.058], ["S", 0.5031, 0.1697, 0.9952], ["S", 0.5032, 0.1725, 0.1216], ["Mo", 0.0015, 0.8367, 0.0581], ["S", 0.6706, 0.5042, 0.9945], ["S", 0.6696, 0.5046, 0.1203], ["Mo", 0.0028, 0.3363, 0.0577], ["S", 0.6687, 0.0041, 0.9951], ["S", 0.6707, 0.0034, 0.1215], ["O", 0.834, 0.2142, 0.2608], ["Sc", 0.7511, 0.4987, 0.8153], ["O", 0.1544, 0.1748, 0.7627], ["O", 0.3361, 0.9513, 0.4929], ["O", 0.3769, 0.9633, 0.3905], ["O", 0.8366, 0.348, 0.5202], ["O", 0.8054, 0.0885, 0.5906], ["O", 0.1319, 0.6017, 0.5197], ["O", 0.1682, 0.0483, 0.4279], ["O", 0.7471, 0.2877, 0.6638], ["Sc", 0.864, 0.036, 0.4098], ["Y", 0.2172, 0.7419, 0.4433], ["Sc", 0.7808, 0.2401, 0.8457], ["O", 0.315, 0.215, 0.6102], ["Sc", 0.9301, 0.5759, 0.5246], ["O", 0.4735, 0.1098, 0.7164], ["O", 0.3972, 0.3238, 0.7103], ["O", 0.2249, 0.909, 0.2297], ["O", 0.8826, 0.8251, 0.3933], ["Sc", 0.5489, 0.5041, 0.7455], ["O", 0.9519, 0.6534, 0.2648], ["O", 0.5395, 0.1519, 0.5792], ["O", 0.3149, 0.4746, 0.6279], ["Y", 0.3927, 0.4516, 0.442], ["Y", 0.0096, 0.1246, 0.5442], ["O", 0.3943, 0.2822, 0.3893], ["O", 0.497, 0.6492, 0.7242], ["Y", 0.5297, 0.2837, 0.6532], ["Sc", 0.6278, 0.7132, 0.3641], ["O", 0.6072, 0.123, 0.8797], ["Sc", 0.0151, 0.8917, 0.4661], ["O", 0.6814, 0.4989, 0.6883], ["O", 0.8576, 0.9384, 0.7408], ["Y", 0.6257, 0.84, 0.772], ["O", 0.7348, 0.1153, 0.3847], ["Y", 0.6746, 0.0271, 0.2997], ["O", 0.5388, 0.3758, 0.8057], ["O", 0.2795, 0.7343, 0.8792], ["O", 0.1127, 0.9924, 0.538], ["O", 0.4012, 0.8478, 0.7773], ["O", 0.4254, 0.5461, 0.3472], ["O", 0.974, 0.2445, 0.847], ["Sc", 0.1889, 0.1333, 0.3546], ["O", 0.8585, 0.4481, 0.3786], ["Y", 0.9085, 0.8272, 0.3003], ["O", 0.0092, 0.1355, 0.3489], ["O", 0.7137, 0.5944, 0.3318], ["Y", 0.6552, 0.7565, 0.5029], ["O", 0.6373, 0.9687, 0.685], ["Sc", 0.8067, 0.601, 0.4076], ["O", 0.4158, 0.2572, 0.5041], ["O", 0.9188, 0.738, 0.6702], ["Sc", 0.6207, 0.3231, 0.5202], ["O", 0.0097, 0.7064, 0.4526], ["O", 0.725, 0.6683, 0.7852], ["O", 0.8774, 0.9571, 0.4861], ["O", 0.7777, 0.3465, 0.7746], ["Sc", 0.6767, 0.1557, 0.7269], ["Sc", 0.0447, 0.8779, 0.6101], ["O", 0.6435, 0.322, 0.2794], ["O", 0.6684, 0.7516, 0.6093], ["O", 0.8236, 0.4411, 0.8795], ["Sc", 0.8593, 0.299, 0.5957], ["O", 0.9873, 0.0134, 0.2458], ["O", 0.6198, 0.6037, 0.4324], ["Sc", 0.8399, 0.0172, 0.6641], ["Sc", 0.3758, 0.1208, 0.4392], ["O", 0.723, 0.8609, 0.307], ["Y", 0.8828, 0.4307, 0.2923], ["O", 0.3891, 0.771, 0.6271], ["Sc", 0.2354, 0.5404, 0.3463], ["O", 0.2108, 0.3156, 0.5055], ["Y", 0.9069, 0.5125, 0.701], ["O", 0.0832, 0.4174, 0.2982], ["O", 0.2391, 0.9156, 0.6174], ["O", 0.1597, 0.2626, 0.2117], ["O", 0.0205, 0.0441, 0.6307], ["O", 0.5843, 0.8384, 0.859], ["O", 0.9577, 0.2077, 0.6996], ["O", 0.9443, 0.2282, 0.457], ["O", 0.9398, 0.5191, 0.6083], ["O", 0.143, 0.9593, 0.3156], ["Sc", 0.2926, 0.8921, 0.3134], ["Y", 0.1911, 0.2554, 0.6747], ["Sc", 0.0972, 0.4058, 0.4929], ["O", 0.6436, 0.8568, 0.4186], ["Sc", 0.3768, 0.3887, 0.5618], ["Sc", 0.8032, 0.2945, 0.4322], ["Y", 0.3154, 0.8672, 0.6952], ["O", 0.8925, 0.7257, 0.5571], ["O", 0.3068, 0.9896, 0.8403], ["Sc", 0.9318, 0.8006, 0.7459], ["O", 0.5622, 0.8853, 0.5177], ["Sc", 0.4583, 0.9399, 0.8583], ["O", 0.755, 0.4935, 0.477], ["Sc", 0.32, 0.0634, 0.5577], ["Sc", 0.7481, 0.6234, 0.6183], ["O", 0.7437, 0.0829, 0.7887], ["Y", 0.5057, 0.3942, 0.3169], ["Sc", 0.1828, 0.0753, 0.2343], ["O", 0.0556, 0.3452, 0.5795], ["O", 0.1406, 0.6312, 0.6929], ["O", 0.4696, 0.9532, 0.2792], ["Y", 0.5705, 0.972, 0.5937], ["Y", 0.1794, 0.773, 0.8087], ["Y", 0.5489, 0.98, 0.4428], ["O", 0.2167, 0.7051, 0.3521], ["O", 0.1567, 0.9027, 0.744], ["O", 0.4556, 0.5659, 0.5191], ["Sc", 0.9625, 0.1386, 0.7743], ["O", 0.596, 0.4416, 0.5823], ["O", 0.2257, 0.5218, 0.4284], ["O", 0.3072, 0.2298, 0.2858], ["Y", 0.3446, 0.155, 0.7804], ["Y", 0.1734, 0.5782, 0.6098], ["O", 0.5986, 0.1972, 0.4543], ["O", 0.9513, 0.6401, 0.7815], ["Sc", 0.011, 0.2141, 0.2709], ["Sc", 0.4805, 0.6629, 0.6469], ["H", 0.6004, 0.2386, 0.2574], ["H", 0.243, 0.3527, 0.2151], ["H", 0.2855, 0.9028, 0.2031], ["H", 0.0334, 0.7033, 0.2416], ["H", 0.8016, 0.4433, 0.917], ["H", 0.0576, 0.3027, 0.8673], ["H", 0.5453, 0.7543, 0.8804], ["H", 0.2455, 0.6974, 0.9146]]}, "structure_after_r2scan": {"lattice_angstrom": [[11.0, 0.0, 0.0], [-5.5, 9.526, 0.0], [0.0, 0.0, 24.724]], "sites_fractional": [["Mo", 0.2, 0.7035, 0.0559], ["S", 0.8659, 0.3678, 0.9941], ["S", 0.8668, 0.3695, 0.12], ["Mo", 0.3673, 0.0377, 0.0567], ["S", 0.033, 0.7028, 0.9929], ["S", 0.0336, 0.7029, 0.1194], ["Mo", 0.1986, 0.2038, 0.0557], ["S", 0.8663, 0.8681, 0.9924], ["S", 0.8653, 0.8691, 0.119], ["Mo", 0.3666, 0.5364, 0.0562], ["S", 0.0323, 0.2028, 0.992], ["S", 0.0288, 0.1999, 0.1177], ["Mo", 0.5338, 0.8701, 0.056], ["S", 0.1996, 0.5359, 0.9932], ["S", 0.1995, 0.536, 0.1194], ["Mo", 0.5332, 0.3694, 0.0565], ["S", 0.1998, 0.0363, 0.9933], ["S", 0.1988, 0.0387, 0.1191], ["Mo", 0.6997, 0.7024, 0.056], ["S", 0.367, 0.37, 0.9928], ["S", 0.3662, 0.3697, 0.1189], ["Mo", 0.8649, 0.0349, 0.055], ["S", 0.533, 0.7027, 0.993], ["S", 0.5335, 0.703, 0.1193], ["Mo", 0.6991, 0.2018, 0.0569], ["S", 0.3681, 0.8728, 0.9932], ["S", 0.3675, 0.8696, 0.1189], ["Mo", 0.8669, 0.5363, 0.0564], ["S", 0.5336, 0.2034, 0.9934], ["S", 0.5333, 0.2034, 0.1204], ["Mo", 0.0324, 0.8689, 0.0563], ["S", 0.6998, 0.5356, 0.9932], ["S", 0.7, 0.5366, 0.1197], ["Mo", 0.0325, 0.3686, 0.0562], ["S", 0.6989, 0.0367, 0.9926], ["S", 0.7002, 0.035, 0.1196], ["O", 0.8326, 0.2083, 0.2611], ["Sc", 0.7347, 0.4861, 0.8137], ["O", 0.1352, 0.1615, 0.7607], ["O", 0.3252, 0.9417, 0.4932], ["O", 0.3736, 0.958, 0.3902], ["O", 0.8263, 0.3349, 0.5244], ["O", 0.7937, 0.0765, 0.5903], ["O", 0.1223, 0.5907, 0.521], ["O", 0.1648, 0.0453, 0.428], ["O", 0.7325, 0.2791, 0.6633], ["Sc", 0.8608, 0.0365, 0.4099], ["Y", 0.2104, 0.7329, 0.4461], ["Sc", 0.764, 0.2265, 0.8451], ["O", 0.301, 0.2064, 0.6097], ["Sc", 0.9194, 0.563, 0.5265], ["O", 0.4613, 0.1, 0.7165], ["O", 0.3796, 0.3114, 0.7103], ["O", 0.2256, 0.9028, 0.2284], ["O", 0.8804, 0.8181, 0.3934], ["Sc", 0.5304, 0.4913, 0.7458], ["O", 0.9564, 0.6533, 0.2659], ["O", 0.5237, 0.1416, 0.5799], ["O", 0.3117, 0.4712, 0.6282], ["Y", 0.3919, 0.4431, 0.4433], ["Y", 0.002, 0.1161, 0.5453], ["O", 0.3946, 0.2758, 0.3891], ["O", 0.4807, 0.6385, 0.7255], ["Y", 0.516, 0.2738, 0.6541], ["Sc", 0.6275, 0.7087, 0.3652], ["O", 0.5964, 0.1084, 0.8839], ["Sc", 0.0105, 0.8867, 0.4649], ["O", 0.6668, 0.4883, 0.69], ["O", 0.84, 0.9249, 0.7408], ["Y", 0.608, 0.8276, 0.7731], ["O", 0.7292, 0.1118, 0.3858], ["Y", 0.669, 0.0234, 0.3011], ["O", 0.5234, 0.3621, 0.8049], ["O", 0.2584, 0.734, 0.8841], ["O", 0.1004, 0.98, 0.5384], ["O", 0.3901, 0.8375, 0.778], ["O", 0.4241, 0.5399, 0.3492], ["O", 0.9585, 0.235, 0.8453], ["Sc", 0.1887, 0.1299, 0.3549], ["O", 0.8536, 0.4411, 0.3775], ["Y", 0.9064, 0.8242, 0.3015], ["O", 0.0079, 0.1305, 0.3485], ["O", 0.7128, 0.5924, 0.3314], ["Y", 0.654, 0.7531, 0.5026], ["O", 0.62, 0.9547, 0.6844], ["Sc", 0.8052, 0.5939, 0.4078], ["O", 0.409, 0.2516, 0.5038], ["O", 0.9072, 0.7254, 0.6713], ["Sc", 0.6108, 0.3114, 0.5224], ["O", 0.0022, 0.6983, 0.4546], ["O", 0.7095, 0.6548, 0.7856], ["O", 0.8735, 0.9534, 0.4853], ["O", 0.7658, 0.3348, 0.7739], ["Sc", 0.6653, 0.1444, 0.7255], ["Sc", 0.0308, 0.8649, 0.61], ["O", 0.6463, 0.3224, 0.2776], ["O", 0.666, 0.7534, 0.6147], ["O", 0.7868, 0.4176, 0.881], ["Sc", 0.8536, 0.2877, 0.5991], ["O", 0.9872, 0.0083, 0.2447], ["O", 0.6214, 0.5977, 0.4335], ["Sc", 0.8196, 0.9934, 0.6625], ["Sc", 0.372, 0.1136, 0.4396], ["O", 0.7242, 0.8627, 0.3096], ["Y", 0.8861, 0.4284, 0.2925], ["O", 0.3769, 0.764, 0.6269], ["Sc", 0.2333, 0.5335, 0.348], ["O", 0.2057, 0.3087, 0.507], ["Y", 0.8954, 0.5032, 0.7017], ["O", 0.0834, 0.4112, 0.2983], ["O", 0.2264, 0.9067, 0.6182], ["O", 0.1646, 0.2581, 0.2112], ["O", 0.0066, 0.0302, 0.631], ["O", 0.5613, 0.818, 0.8602], ["O", 0.933, 0.1909, 0.698], ["O", 0.9381, 0.2247, 0.4576], ["O", 0.9334, 0.5104, 0.6098], ["O", 0.1423, 0.956, 0.3152], ["Sc", 0.287, 0.8819, 0.3147], ["Y", 0.1749, 0.2454, 0.6732], ["Sc", 0.0932, 0.3977, 0.4936], ["O", 0.6429, 0.8521, 0.4194], ["Sc", 0.3712, 0.3843, 0.563], ["Sc", 0.795, 0.2925, 0.435], ["Y", 0.3056, 0.8594, 0.6956], ["O", 0.8744, 0.7102, 0.5576], ["O", 0.2955, 0.9794, 0.8402], ["Sc", 0.918, 0.7899, 0.7468], ["O", 0.5509, 0.873, 0.5176], ["Sc", 0.4441, 0.9295, 0.8591], ["O", 0.7516, 0.4718, 0.4739], ["Sc", 0.3069, 0.0545, 0.5583], ["Sc", 0.7347, 0.6146, 0.6203], ["O", 0.7236, 0.0683, 0.7895], ["Y", 0.5059, 0.3902, 0.317], ["Sc", 0.1832, 0.0686, 0.2354], ["O", 0.0512, 0.3348, 0.5829], ["O", 0.1309, 0.6238, 0.6951], ["O", 0.4619, 0.9357, 0.2793], ["Y", 0.5579, 0.9638, 0.5926], ["Y", 0.1661, 0.7624, 0.8084], ["Y", 0.5436, 0.9715, 0.4427], ["O", 0.2108, 0.6965, 0.3548], ["O", 0.1443, 0.8932, 0.7448], ["O", 0.4552, 0.5608, 0.5196], ["Sc", 0.9439, 0.1261, 0.7723], ["O", 0.5872, 0.4329, 0.5831], ["O", 0.2222, 0.5123, 0.4297], ["O", 0.3074, 0.2263, 0.2858], ["Y", 0.326, 0.1419, 0.779], ["Y", 0.1649, 0.5699, 0.6113], ["O", 0.5899, 0.1851, 0.4567], ["O", 0.9379, 0.6293, 0.7822], ["Sc", 0.0096, 0.2077, 0.2707], ["Sc", 0.4724, 0.6611, 0.6484], ["H", 0.6075, 0.244, 0.253], ["H", 0.2506, 0.3435, 0.2187], ["H", 0.2989, 0.9028, 0.207], ["H", 0.0387, 0.7064, 0.2432], ["H", 0.7275, 0.391, 0.9126], ["H", 0.0416, 0.284, 0.867], ["H", 0.5478, 0.7465, 0.8857], ["H", 0.2619, 0.6567, 0.9005]]}, "definitions": "The barrier for holes is the channel's valence edge less the insulator's, and that for electrons is the insulator's conduction edge less the channel's. By our own rule, the glass's valence edge passes over one filled level for every 20 anions, which in oxides usually puts it 0.2 to 0.7 eV under the highest, and with nitrogen can put it further. Its conduction edge passes over up to as many empty levels that are spread over fewer than ten atoms.", "run_times": ["r²SCAN and HSE06 on the channel in our DFT code, 2 runs (3 to 12 atoms): 8 to 30 s each on 16 vCPUs (AMD EPYC, Intel Xeon).", "melt, quench and vibrations of the glass with PET-MAD, 6 runs (100 atoms): 2,386 to 2,491 s each on 4 vCPUs (AMD EPYC).", "r²SCAN relaxation of the glass in our DFT code, 6 runs (100 atoms): 140 to 402 s each on 16 vCPUs (AMD EPYC, Intel Xeon).", "levels of the glass in our DFT code, once with HSE06 and twice with dielectric-dependent PBE0, 6 runs (100 atoms): 221 to 456 s each on 16 vCPUs (AMD EPYC, Intel Xeon).", "melt and quench of the film with PET-MAD, 16 runs (127 atoms): 1,159 to 7,554 s each on 4 vCPUs (AMD EPYC, Intel Xeon).", "relaxation of the sheet on the film with PET-MAD and D3, 16 runs (163 atoms): 347 to 991 s each on 4 vCPUs (AMD EPYC, Intel Xeon).", "r²SCAN+rVV10 relaxation of the stack in our DFT code, 16 runs (163 atoms): 68 to 150 s each on 16 vCPUs (AMD EPYC, Intel Xeon)."]}